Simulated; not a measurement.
{"material": "amorphous ZrO₂", "defect": "Ga in place of Zr", "method": "These results are calculated by density functional theory, in the hybrid HSE06 unless a key names another functional. The film is modelled by 6 periodic cells, with no surface, which were chosen from 12 for a low energy and a wide gap. First the learned potential PET-MAD-S 1.6 quenched them from the melt at about 70 K/ps, with springs to keep hot anions from pairing. r²SCAN then aged each by keeping whichever of over 100 local disturbances lowered it, and r²SCAN+rVV10 relaxed it to zero stress. Plain r²SCAN then relaxed its atoms once more. Each site is a random Zr atom of a cell. The film only relaxes about the defect, and isn't melted or annealed with it, so an impurity that was there during growth may be bonded otherwise. Our plane-wave PAW DFT code relaxed each charge at fixed volume and spin, first in r²SCAN (500 eV) from distorted starts and from the neighbouring charges' structures, and then in HSE06 (450 eV) from the best of those, at Γ. Spin–orbit coupling and zero-point motion are left out. Charged cells have Kumagai and Oba's correction, and vertical levels that of Gake et al., both in our own code, with the film's dielectric constants from perturbation theory in r²SCAN, at Γ in one to three of its cells.", "known_error": "In our tests, mostly on vacancies, H and main-group guests in oxides and nitrides, a site's thermodynamic level in HSE06 moved by 0.05 eV in VASP at the same structures (root mean square), by 0.2 in a cell four times as large, and by 0.2 with 60% more starts, which moved a mean of six sites by 0.1. Most hardly moved, and a few by 1 eV or more. Those starts moved HSE06's vertical levels by 0.4 eV, and formation energies in both HSE06 and r²SCAN by 0.2, apart from two sites in Si₃N₄. Where we compared them, HSE06's gaps of such cells lay from about 1.5 eV under measured ones (SiO₂ and AlN) to about 1 over (Nb₂O₅), so whether a level near an edge is in a real film's gap isn't settled.", "check_against_measurements": "In HSE06, eleven vertical levels in amorphous oxides were 0.9 eV from measured absorption, photoemission and detrapping energies (root mean square), which misses our bar of 0.6, though an absorption also has the attraction that these leave out. The error in a change was 1.2 eV, against 2.1 for predicting none. HSE06's thermodynamic levels in two silicate glasses failed against redox potentials in melts: under 80% of pairs were in order, and changes were worse than predicting none. A melt compensates each charge and these cells don't, and the errors follow the defect's charge, by about 1 eV for each unit.", "definitions": "A level is the Fermi level at which two relaxed charges are equal in energy, whatever barrier lies between them. A vertical level keeps the atoms of its first charge, and has no attraction between electron and hole. Each method's edges are its own highest filled and lowest empty levels of the same cell with nothing added. They can be tail states, and they and the film's own traps can lie on the miscoordinated atoms that a fast quench leaves. U is the level at which a charge gains an electron less that at which it loses one. It is given only at sites where every carrier is on or beside the defect, and the spin on the Ga changes in both steps with no bond between anions made or broken, so its mean needn't be the difference of the mean levels. A carrier counts as spread if under about half of it lies in a sphere of 15 atoms' volume. So small a cell can't hold a shallow, hydrogen-like state. A state with no unpaired electron is spin-restricted. Each method has its own state of each charge, which is the lowest that it found, except that one with a spread carrier has to be 0.7 eV lower to count, and one with a carrier trapped elsewhere 0.5 eV. Charges that weren't tried can be lower, as the film itself can trap further carriers. A bond is any contact within 0.45 Å of the covalent radii's sum that no third atom bridges at over 80°. Formation energies have the Fermi level at the method's own valence edge, and exchange atoms with α-Ga and ω-Zr. They leave out what the glass itself gained, where undoing the defect shows a gain. If the Ga held all the change, its formal valence would be the charge plus 4.", "charges_tried": ["0", "−1", "−2", "−3"], "sites": 6, "levels": [{"charges": "0/−1", "above_valence_edge_in_hse06_ev": {"mean": 0.99, "standard_deviation": 0.24, "sites": 6}, "below_conduction_edge_in_hse06_ev": {"mean": 4.22, "standard_deviation": 0.19, "sites": 6}, "above_valence_edge_by_site_in_hse06_ev": [0.85, 1.33, 1.19, 0.7, 1.02, 0.85], "above_valence_edge_in_r2scan_ev": {"mean": 0.31, "standard_deviation": 0.26, "sites": 6}, "notes_on_hse06": ["At all 6 sites the spin changes on the atoms beside the Ga, and hardly on the Ga itself."]}, {"charges": "−1/−2", "above_valence_edge_in_hse06_ev": {"mean": 4.88, "standard_deviation": 0.32, "sites": 6}, "below_conduction_edge_in_hse06_ev": {"mean": 0.32, "standard_deviation": 0.33, "sites": 6}, "above_valence_edge_by_site_in_hse06_ev": [5.24, 4.62, 4.59, 4.82, 5.34, 4.7], "above_valence_edge_where_all_carriers_are_on_or_beside_the_defect_in_hse06_ev": {"mean": 5.01, "standard_deviation": 0.34, "sites": 4}, "above_valence_edge_in_r2scan_ev": {"mean": 3.92, "standard_deviation": 0.28, "sites": 6}, "notes_on_hse06": ["At 2 of the 6 sites a carrier lies mainly on the film's atoms beyond the defect's first neighbours at charge −2, in a trap that the film has anyway or that the defect made.", "At 1 of the 6 sites it lies above the conduction edge, so charge −2 is at best metastable."]}, {"charges": "−2/−3", "above_valence_edge_in_hse06_ev": {"mean": 4.26, "standard_deviation": 0.49, "sites": 6}, "below_conduction_edge_in_hse06_ev": {"mean": 0.95, "standard_deviation": 0.49, "sites": 6}, "above_valence_edge_by_site_in_hse06_ev": [3.92, 3.9, 4.82, 3.7, 4.42, 4.79], "above_valence_edge_where_all_carriers_are_on_or_beside_the_defect_in_hse06_ev": {"mean": 3.99, "standard_deviation": 0.31, "sites": 4}, "above_valence_edge_in_r2scan_ev": {"mean": 3.56, "standard_deviation": 0.55, "sites": 6}, "notes_on_hse06": ["At 2 of the 6 sites a carrier lies mainly on the film's atoms beyond the defect's first neighbours at charge −2 and −3, in a trap that the film has anyway or that the defect made."]}, {"charges": "−1/−3", "above_valence_edge_in_hse06_ev": {"mean": 4.57, "standard_deviation": 0.26, "sites": 6}, "below_conduction_edge_in_hse06_ev": {"mean": 0.64, "standard_deviation": 0.26, "sites": 6}, "above_valence_edge_by_site_in_hse06_ev": [4.58, 4.26, 4.71, 4.26, 4.88, 4.75], "above_valence_edge_where_all_carriers_are_on_or_beside_the_defect_in_hse06_ev": {"mean": 4.5, "standard_deviation": 0.3, "sites": 4}, "above_valence_edge_in_r2scan_ev": {"mean": 3.74, "standard_deviation": 0.28, "sites": 6}, "notes_on_hse06": ["At 2 of the 6 sites a carrier lies mainly on the film's atoms beyond the defect's first neighbours at charge −3, in a trap that the film has anyway or that the defect made."]}], "vertical_levels": [{"from_charge": "0", "to_charge": "−1", "above_valence_edge_in_hse06_ev": {"mean": 2.85, "standard_deviation": 0.39, "sites": 6}, "below_conduction_edge_in_hse06_ev": {"mean": 2.36, "standard_deviation": 0.33, "sites": 6}, "above_valence_edge_by_site_in_hse06_ev": [2.65, 3.36, 2.94, 2.48, 3.24, 2.45]}, {"from_charge": "−2", "to_charge": "−1", "above_valence_edge_in_hse06_ev": {"mean": 3.13, "standard_deviation": 0.47, "sites": 4}, "below_conduction_edge_in_hse06_ev": {"mean": 2.09, "standard_deviation": 0.45, "sites": 4}, "above_valence_edge_by_site_in_hse06_ev": [3.33, 2.71, null, 2.77, 3.69, null], "notes_on_hse06": ["At 2 of the 6 sites there is no value, as a carrier lay away from the defect, the orbital nearest the gap wasn't the defect's, the changed state wasn't found on it, or a calculation failed. The mean leaves such sites out."]}, {"from_charge": "−2", "to_charge": "−3", "above_valence_edge_in_hse06_ev": {"mean": 5.24, "standard_deviation": 0.3, "sites": 2}, "below_conduction_edge_in_hse06_ev": {"mean": -0.08, "standard_deviation": 0.04, "sites": 2}, "above_valence_edge_by_site_in_hse06_ev": [null, 5.46, null, 5.03, null, null], "notes_on_hse06": ["At 4 of the 6 sites there is no value, as a carrier lay away from the defect, the orbital nearest the gap wasn't the defect's, the changed state wasn't found on it, or a calculation failed. The mean leaves such sites out.", "At 2 of the 6 sites it lies within the conduction band."]}, {"from_charge": "−3", "to_charge": "−2", "above_valence_edge_in_hse06_ev": {"mean": 2.29, "standard_deviation": 0.45, "sites": 4}, "below_conduction_edge_in_hse06_ev": {"mean": 2.93, "standard_deviation": 0.57, "sites": 4}, "above_valence_edge_by_site_in_hse06_ev": [2.17, 1.7, null, 2.61, 2.66, null], "notes_on_hse06": ["At 2 of the 6 sites there is no value, as a carrier lay away from the defect, the orbital nearest the gap wasn't the defect's, the changed state wasn't found on it, or a calculation failed. The mean leaves such sites out."]}], "u_by_charge_in_hse06_ev": {"−2": {"mean": -1.02, "standard_deviation": 0.26, "sites": 4}}, "states_in_hse06": [{"charge": "0", "sites_by_where_its_carriers_lie": {"on or beside the defect": 6}, "sites_where_it_is_the_lowest_of_the_charges_tried_somewhere_in_the_gap": 6, "sites_by_unpaired_electrons": {"1": 6}, "sites_by_element_with_most_spin": {"O": 6}, "spin_on_the_added_Ga_where_the_state_has_unpaired_electrons": {"mean": -0.01, "standard_deviation": 0.0, "sites": 6}, "bonds_of_the_added_Ga": {"O": {"mean_number": 5.2, "mean_length_angstrom": 1.97}}, "formation_energy_in_r2scan_ev": {"mean": 7.29, "standard_deviation": 0.41, "sites": 6}}, {"charge": "−1", "sites_where_it_is_the_lowest_of_the_charges_tried_somewhere_in_the_gap": 6, "sites_by_unpaired_electrons": {"0": 6}, "bonds_of_the_added_Ga": {"O": {"mean_number": 4.7, "mean_length_angstrom": 1.94}}, "formation_energy_in_r2scan_ev": {"mean": 7.6, "standard_deviation": 0.39, "sites": 6}}, {"charge": "−2", "sites_by_where_its_carriers_lie": {"on or beside the defect": 4, "some trapped elsewhere in the film": 2}, "sites_where_it_is_the_lowest_of_the_charges_tried_somewhere_in_the_gap": 2, "sites_by_unpaired_electrons": {"1": 6}, "sites_by_element_with_most_spin": {"Ga": 4, "Zr": 2}, "the_guests_spin_and_bonds_are_of": "the 4 of these sites with no carrier elsewhere", "spin_on_the_added_Ga_where_the_state_has_unpaired_electrons": {"mean": 0.47, "standard_deviation": 0.09, "sites": 4}, "bonds_of_the_added_Ga": {"O": {"mean_number": 3.8, "mean_length_angstrom": 1.99}}, "formation_energy_in_r2scan_ev": {"mean": 11.52, "standard_deviation": 0.34, "sites": 6}}, {"charge": "−3", "sites_by_where_its_carriers_lie": {"on or beside the defect": 4, "some trapped elsewhere in the film": 2}, "sites_where_it_is_the_lowest_of_the_charges_tried_somewhere_in_the_gap": 6, "sites_by_unpaired_electrons": {"0": 6}, "the_guests_spin_and_bonds_are_of": "the 4 of these sites with no carrier elsewhere", "bonds_of_the_added_Ga": {"O": {"mean_number": 2.8, "mean_length_angstrom": 2.05}, "Zr": {"mean_number": 0.8, "mean_length_angstrom": 2.83}}, "formation_energy_in_r2scan_ev": {"mean": 15.07, "standard_deviation": 0.55, "sites": 6}}], "film": {"cells": 6, "atoms_in_a_cell": {"O": 72, "Zr": 36}, "atoms_of_all_its_cells_by_number_of_bonds_in_r2scan": {"O": {"2": 12, "3": 262, "4": 156, "5": 2}, "Zr": {"5": 6, "6": 79, "7": 109, "8": 21, "9": 1}}, "density_in_r2scan_rvv10_g_per_cm3": 5.51, "static_dielectric_constant_in_r2scan": 21.55, "electronic_dielectric_constant_in_r2scan": 4.72, "gap_in_hse06_ev": 5.21, "gap_in_r2scan_ev": 4.05, "cells_found_to_trap_one_hole_stably_with_nothing_added_in_hse06": "6 of 6", "level_of_that_hole_above_valence_edge_in_hse06_ev": {"mean": 0.97, "standard_deviation": 0.06, "sites": 6}, "cells_found_to_trap_one_electron_stably_with_nothing_added_in_hse06": "6 of 6", "level_of_that_electron_above_valence_edge_in_hse06_ev": {"mean": 4.61, "standard_deviation": 0.12, "sites": 6}}, "run_times": ["a batch of r²SCAN relaxations in our DFT code, 118 runs (108 atoms): 10 to 797 s each on 16 vCPUs (AMD EPYC, Intel Xeon).", "a batch of HSE06 relaxations in our DFT code, 43 runs (108 atoms): 35 to 2,544 s each on 16 vCPUs (AMD EPYC).", "a batch of HSE06 single points in our DFT code, 6 runs (108 atoms): 40 to 244 s each on 16 vCPUs (AMD EPYC)."]}